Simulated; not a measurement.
{"formula": "SnSiSe3", "space_group": "P2_1/c", "property": "point defect", "of": {"defect": "In on Sn's site"}, "method": {"name": "DD-RSH-CAM supercell at one k-point, with the atoms held where r²SCAN+rVV10 left them after a search in PBEsol, and corrected for its size", "program": "VASP 6.6.1, with our DFT code for the band gap and the permittivities, and pydefect 0.10.1 for the correction", "known_error": "Seventeen donors' levels were 0.19 eV from measured ones on average, but the six deeper than 0.1 eV were 0.4 off and the worst 1.7."}, "notes": ["Charges from +1 to −1 were calculated, in a supercell of 60 atoms whose images lie 10.9 Å apart. There, at one mean-value k-point, away from Γ, VASP relaxed nine defect structures with PBEsol, and then, with r²SCAN+rVV10, the best at each charge that the defect held. A relaxation stops, often at its first step in the second functional, once it is predicted to gain under 4 meV more in the first or 8 meV in the second, and that gain is counted. One that runs out of steps may have up to 50 meV left. The size correction (after Kumagai and Oba) uses a static permittivity of 9 to 29 by axis.", "VASP then ran DD-RSH-CAM on four of the defect's structures and on the perfect cell, with the atoms held. Those are the states that were stable in r²SCAN or might become so, and the hybrid hasn't tested any other charge. The valence-band top is the perfect cell's highest level, moved by r²SCAN's step from its k-point to the true top, and the gap of 2.4 eV is DD-RSH-CAM's by our DFT code. These values leave out spin–orbit coupling, which narrows the ground state's gap by 0.04 eV. DD-RSH-CAM's share of exact exchange falls from 100% at short range to 13% at long range, which is the inverse of the crystal's electronic permittivity, and is half way between at 0.4 Å.", "Only the nearest neighbours are listed, so longer bonds may be left out.", "The remaining notes are on the crystal's structure and ground state.", "The gap in r²SCAN+rVV10 is typically 20 to 30% too narrow, by our tests."], "caution": "Some of these results are doubtful; see the notes after them.", "structure": {"cell": {"a": 7.502, "b": 10.893, "c": 7.007, "beta": 105.83}, "sites": [["Sn", "4e", 0.1307, 0.0617, 0.2821], ["Si", "4e", 0.3125, 0.7151, 0.4887], ["Se", "4e", 0.0481, 0.6756, 0.9072], ["Se", "4e", 0.23, 0.5156, 0.4224], ["Se", "4e", 0.5102, 0.7237, 0.8065]], "relaxed_in": "r²SCAN+rVV10", "starting_structure": "a calculated one from the Alexandria database"}, "values": {"host_band_gap_eV": 2.39, "stable_charges": [1, 0, -1], "transition_levels": [{"charges": "+1/0", "above_valence_band_eV": 0.98, "below_conduction_band_eV": 1.4}, {"charges": "0/-1", "above_valence_band_eV": 1.01, "below_conduction_band_eV": 1.38}]}, "ground_state": {"method": "r²SCAN+rVV10", "program": "our DFT code", "energy_above_hull_meV_per_atom": 10, "magnetic_order": "none"}, "notes_on_the_results": {"notes": ["As the Fermi level rises through the gap, the defect's charge goes from +1 to 0, then −1. (+1/0) lies 0.98 eV above the valence-band top and 1.40 eV below the conduction-band bottom. (0/−1) lies 1.01 eV above the valence-band top and 1.38 eV below the conduction-band bottom.", "Counting from the valence-band top, the study from r²SCAN+rVV10's energies, in HSE06's gap of 2.2 eV, has (+1/0) unsettled at 0.57 eV; (0/−1) at 0.89 eV. That puts (0/−1) 1.32 eV below HSE06's conduction-band bottom. That study's energy at a charge of 0 isn't plain r²SCAN's, whose self-interaction tends to spread a carrier. The trapped hole's energy is taken from its orbital, as calculated in the same structure without that carrier.", "At a charge of −1, it has 7 Se at 3.05 to 3.57 Å, where Sn had 6 Se at 2.74 to 3.74 Å, and lies 0.3 Å off the site. At a charge of 0, with one unpaired electron and 48% of the atoms' spin on one In, it has 5 Se at 2.74 to 3.22 Å, where Sn had 5 Se at 2.74 to 3.28 Å. At a charge of +1, it has 5 Se at 2.58 to 3.08 Å, where Sn had 5 Se at 2.74 to 3.28 Å, and lies 0.7 Å off the site.", "With self-interaction taken out, the study in r²SCAN traps a hole 0.89 eV from the valence-band top, at a charge of 0. Methods can differ by half an eV or more on such a carrier, even on one structure.", "The charge 0 is stable by only 0.02 eV, which is within this method's error, so it may not be stable at all."]}, "run_times": {"this_property": ["Our DFT code, r²SCAN DFPT permittivity and Born charges with their ground state (20 atoms, 36 k-points, further k-points of its own for the field's response): 4.3 min on 16 vCPUs (Intel Xeon).", "Our DFT code, RPA@r²SCAN dielectric matrix at one q-point with its ground state (20 atoms, 2 k-points, 2,298 empty bands, 100 eV screening cutoff): 2.2 min on 16 vCPUs (Intel Xeon).", "Our DFT code, DD-RSH-CAM single point (20 atoms, 20 k-points): 3.0 min on 32 vCPUs (Intel Xeon).", "Our DFT code, DD-RSH-CAM's screened stand-in single point with band energies (20 atoms, 20 k-points, bands at 4 k-points): 5.0 min on 32 vCPUs (Intel Xeon).", "Our DFT code, r²SCAN single point (20 atoms, 20 k-points): 14 s on 4 vCPUs (AMD EPYC).", "Our DFT code, r²SCAN single point (20 atoms, 90 k-points): 15 s on 16 vCPUs (AMD EPYC).", "Our DFT code, r²SCAN single point with band energies, 6 runs (20 atoms): from 10 s (20 k-points, bands at 15 k-points) to 21 s (20 k-points, bands at 62 k-points) on 16 vCPUs, summing to 86 s.", "Our DFT code, r²SCAN single point with band energies (20 atoms, 20 k-points, bands at 4 k-points): 18 s on 4 vCPUs (AMD EPYC).", "Our DFT code, HSE06 single point with band energies (20 atoms, 20 k-points, bands at 4 k-points): 3.2 min on 32 vCPUs (Intel Xeon).", "Our DFT code, r²SCAN DFPT Γ-point phonons, permittivity and Born charges with their ground state (20 atoms, 36 k-points, further k-points of its own for the field's response): 4.3 min on 16 vCPUs (Intel Xeon).", "pydefect, finite-size charge corrections, 17 runs: 2 to 3 s each on 4 vCPUs, summing to 42 s.", "Its runs, timed or not, include those on the perfect crystal, and the semilocal search for the defect's structures."]}}